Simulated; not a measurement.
{"material": "amorphous SiO₂/largely crystalline HfO₂ with an oxide layer of 75% U and 25% Yb", "family": "dipole layers between amorphous silica and largely crystalline hafnia", "design": {"dopant": "U", "codopant": "Yb", "share": 25}, "added_cations_1e14_per_cm2": {"U": 5.44, "Yb": 1.81}, "method": "Learned potentials made this structure. NEP89 quenched the two films, and PET-MAD relaxed them, and then, with every mass set to 25 u, melted the middle of the stack at 5000 K, held it at 3200 K for 4.5 ps, cooled it to 1400 K in 9 ps and then to 100 K, and relaxed it. r²SCAN in VASP at 420 eV (PAW, Γ point, dipole correction) then relaxed it for up to 12 steps, towards 0.12 eV/Å. Atoms tagged 0 stayed where the potentials put them, and those tagged 2 moved as one body. A threshold shift is the vacuum step of a blank, which is the same stack with a layer of HfO₂, less this stack's. The learned potential is poor for open 4f shells, so it melted Lu in place of Yb, and only the DFT relaxation tells the two apart. There Yb is trivalent, with its 4f electrons held in the core, so their levels are left out of the gap. Our DFT code has no PAW file of Eu, Gd or Yb with 4f in the core, so VASP calculated these cells. The undoped ones are our DFT code's.", "check_against_measurements": "This method missed its check: for six elements, differences between mean shifts were 0.32 V off, where 0.25 was allowed and predicting no change gives 0.44. That supports a large change's direction, and not its size. The other quantities are unchecked. No measured shift was compared for U. No measured shift was compared for Yb.", "limits": "There is no silicon channel, gate metal or fixed charge, and the layer was put at the interface by hand. The potentials have no explicit long-range electrostatics. PET-MAD's energies favour large dipoles more than r²SCAN's do, so it probably exaggerates differences between layers. The slab's free faces can set its gap. The melt's height is fixed by an assumed volume for each oxide, which the added thickness mostly repeats.", "note": "This is one small glass. Its step scatters from glass to glass by 0.6 to 1.2 V, depending on the layer, so only the mean of many is a prediction. A state's shares are of its weight inside VASP's PAW spheres, and another division would give other shares.", "zero_of_the_shifts": "The blank only adds HfO₂ to HfO₂, which should shift nothing, yet its vacuum step lies 0.26 ± 0.05 V from that of the stack with no layer, for an unknown cause. So the zero of these shifts is unsure by about that much, and those from the blank were mostly more negative than the measured ones. This layer's mean shift is negative from the blank and positive from the stack with no layer, so the calculation doesn't show which way it moves a threshold.", "threshold_shift_of_all_cells_V": {"mean": -0.079, "standard_error": 0.065, "cells": 127, "mean_from_the_stack_with_no_layer": 0.186}, "r2SCAN": {"vacuum_step_hafnia_less_silica_eV": -1.792, "slab_gap_eV": 0.416, "highest_filled_state_shares": {"Si": 0.0, "O": 0.93, "Hf": 0.0, "U": 0.03, "Yb": 0.04}, "lowest_empty_state_shares": {"Si": 0.0, "O": 0.03, "Hf": 0.0, "U": 0.97, "Yb": 0.0}, "threshold_shift_V": 0.387, "largest_force_left_eV_per_angstrom": 0.797, "dopants": {"U": {"effective_coordination_number": 4.61, "oxygen_bond_angstrom": 2.024, "share_of_its_oxygens_on_Si": 0.38, "share_of_its_oxygens_on_Hf": 0.38}, "Yb": {"effective_coordination_number": 4.76, "oxygen_bond_angstrom": 2.15, "share_of_its_oxygens_on_Si": 0.8, "share_of_its_oxygens_on_Hf": 0.0}}, "Si_O_Si_bridges": 39, "oxygens_on_one_Si": 18, "O_O_bonds": 0}, "structure_from_the_learned_potentials": {"cell_angstrom": [10.5, 10.5, 30.0], "elements": "Si O Si O O Si Si O Si O O O O Si O Si O O O O Si O Si O O Si Si Si O O O O Si O O Si O O O Si O O O Si O Si O O O O O O O Si Si O O O O O O O Si Si Si O Si O O Si O O O Hf O O O Hf Hf O Hf O O O O O O O O O O Hf O O O Hf O O O Hf O O O O O Hf O O O Hf O Hf O Hf Hf O Hf O O O O O Hf Hf O Hf Hf O O O Hf O Hf Hf O O Hf O O O Hf O Hf Hf O O O U O O O U O O O Yb O O Yb O O O O O O U O U U O O U O", "tags": "00001100011011111111101000011110101011010100110101001100111000000000110012211121221212212221111111212211222122122122121112221111221221122122211111111111111111111111111111111", "positions_angstrom": [[4.75, 7.036, 8.606], [2.42, 5.132, 5.86], [0.911, 1.338, 6.125], [9.968, 1.146, 5.356], [8.173, 7.961, 17.137], [7.216, 5.565, 9.184], [4.015, 5.354, 6.238], [6.361, 6.863, 8.816], [9.177, 10.267, 5.789], [2.034, 8.884, 9.372], [5.533, 1.196, 16.295], [8.077, 5.046, 7.959], [0.417, 2.904, 15.454], [3.412, 3.122, 11.334], [6.306, 4.371, 9.73], [10.305, 9.385, 13.74], [2.969, 3.935, 12.778], [6.234, 4.814, 15.242], [2.884, 4.248, 10.269], [1.391, 6.231, 8.977], [1.562, 4.676, 9.414], [4.184, 5.686, 7.847], [4.813, 7.805, 11.524], [8.884, 2.545, 8.071], [4.571, 6.675, 5.45], [6.017, 2.934, 6.213], [1.333, 4.062, 6.454], [8.794, 9.143, 16.269], [1.498, 7.11, 11.759], [5.037, 2.979, 11.412], [2.659, 1.727, 11.337], [9.097, 10.41, 7.429], [7.0, 1.062, 15.7], [2.568, 8.235, 5.469], [0.241, 4.406, 10.403], [8.727, 3.839, 7.098], [10.236, 9.594, 12.115], [6.806, 1.654, 9.862], [7.56, 3.459, 6.008], [7.878, 7.289, 11.428], [10.188, 4.301, 6.461], [9.195, 2.495, 18.925], [1.618, 2.688, 5.619], [0.97, 7.788, 8.822], [10.133, 8.2, 9.686], [9.602, 9.442, 10.586], [4.386, 8.223, 7.546], [7.795, 3.423, 11.581], [6.209, 0.022, 7.465], [9.698, 0.417, 9.815], [0.701, 8.116, 7.287], [10.209, 9.089, 5.269], [7.961, 0.045, 16.607], [7.654, 4.126, 15.56], [6.171, 10.5, 5.835], [0.667, 1.459, 7.725], [8.237, 6.088, 10.332], [7.776, 2.522, 15.98], [4.223, 7.178, 10.113], [5.818, 1.536, 5.374], [7.659, 10.104, 5.259], [1.819, 3.884, 7.976], [4.148, 8.184, 5.923], [5.887, 1.155, 8.575], [1.2, 8.951, 5.983], [4.926, 4.071, 5.821], [9.696, 1.158, 8.315], [5.078, 9.391, 5.334], [2.319, 7.972, 17.245], [6.478, 3.052, 10.662], [1.77, 10.483, 5.995], [5.759, 2.565, 7.784], [1.369, 9.549, 19.166], [4.279, 2.518, 24.316], [0.278, 9.521, 22.728], [4.143, 4.261, 20.644], [6.744, 2.453, 19.143], [5.26, 9.474, 20.605], [6.944, 7.768, 23.214], [0.57, 5.088, 13.486], [4.281, 6.016, 24.315], [3.135, 0.768, 24.738], [9.377, 4.238, 20.746], [5.578, 7.766, 24.686], [4.173, 0.772, 20.915], [0.28, 6.02, 22.728], [5.529, 9.52, 22.73], [9.396, 7.761, 20.744], [0.326, 4.268, 24.683], [8.055, 2.518, 22.925], [8.057, 6.018, 22.923], [2.635, 4.284, 19.231], [6.679, 7.71, 21.0], [10.389, 9.423, 16.742], [0.292, 0.311, 14.388], [5.306, 6.037, 20.564], [2.606, 0.814, 17.33], [9.385, 0.819, 20.87], [8.385, 4.268, 24.736], [0.051, 6.018, 20.617], [5.526, 2.519, 22.729], [3.137, 7.769, 24.737], [1.484, 2.55, 19.195], [1.401, 0.77, 21.097], [0.275, 2.517, 22.725], [9.53, 2.517, 24.313], [3.134, 4.268, 24.741], [1.412, 7.767, 21.048], [5.576, 4.267, 24.685], [9.533, 9.517, 24.316], [6.701, 0.778, 21.081], [9.53, 6.017, 24.313], [0.328, 0.769, 24.685], [3.952, 2.234, 16.904], [1.694, 4.268, 23.212], [2.807, 9.519, 22.926], [2.677, 0.7, 19.456], [5.529, 6.017, 22.728], [8.189, 4.737, 16.98], [1.446, 5.974, 19.153], [1.399, 4.277, 21.086], [8.387, 0.77, 24.74], [4.281, 9.518, 24.315], [6.944, 0.768, 23.215], [4.931, 7.252, 16.326], [0.003, 9.516, 20.623], [7.968, 7.873, 19.198], [4.086, 7.083, 12.792], [2.804, 2.519, 22.927], [2.808, 6.017, 22.926], [5.3, 2.498, 20.608], [5.577, 0.77, 24.687], [1.693, 0.767, 23.211], [2.637, 7.814, 19.303], [8.58, 4.105, 14.208], [8.056, 9.518, 22.932], [1.695, 7.768, 23.212], [4.01, 2.305, 18.965], [8.386, 7.765, 24.74], [0.328, 7.769, 24.684], [6.943, 4.268, 23.212], [6.684, 4.309, 20.979], [7.952, 0.72, 19.441], [0.069, 2.537, 20.608], [8.135, 8.826, 10.97], [8.964, 8.958, 14.626], [8.841, 6.582, 12.561], [1.744, 3.353, 14.236], [3.862, 9.511, 19.122], [0.965, 8.333, 14.222], [9.118, 5.99, 19.05], [5.047, 5.585, 16.898], [5.522, 3.907, 17.514], [4.132, 7.692, 20.804], [3.048, 4.089, 17.178], [3.153, 10.367, 10.354], [6.656, 9.559, 19.156], [3.173, 2.271, 14.981], [9.258, 1.873, 14.278], [4.46, 0.74, 9.126], [9.137, 9.591, 19.087], [7.412, 0.858, 14.173], [6.575, 6.066, 18.909], [4.51, 9.351, 11.526], [6.324, 7.247, 11.764], [2.189, 6.617, 13.326], [3.309, 9.625, 15.198], [9.473, 4.569, 12.17], [7.998, 4.256, 19.031], [10.353, 2.817, 12.701], [2.749, 5.753, 14.872], [1.782, 9.541, 16.134], [3.975, 6.087, 18.833]]}, "structure_after_r2SCAN": {"cell_angstrom": [10.5, 10.5, 30.0], "elements": "Si O Si O O Si Si O Si O O O O Si O Si O O O O Si O Si O O Si Si Si O O O O Si O O Si O O O Si O O O Si O Si O O O O O O O Si Si O O O O O O O Si Si Si O Si O O Si O O O Hf O O O Hf Hf O Hf O O O O O O O O O O Hf O O O Hf O O O Hf O O O O O Hf O O O Hf O Hf O Hf Hf O Hf O O O O O Hf Hf O Hf Hf O O O Hf O Hf Hf O O Hf O O O Hf O Hf Hf O O O U O O O U O O O Yb O O Yb O O O O O O U O U U O O U O", "tags": "00001100011011111111101000011110101011010100110101001100111000000000110012211121221212212221111111212211222122122122121112221111221221122122211111111111111111111111111111111", "positions_angstrom": [[4.75, 7.036, 8.606], [2.42, 5.132, 5.86], [0.911, 1.338, 6.125], [9.968, 1.146, 5.356], [7.578, 7.891, 16.786], [7.177, 5.532, 9.156], [4.015, 5.354, 6.238], [6.361, 6.863, 8.816], [9.177, 10.267, 5.789], [2.013, 8.911, 9.34], [5.218, 1.174, 15.623], [8.077, 5.046, 7.959], [0.158, 3.003, 15.184], [3.44, 3.095, 11.356], [6.299, 4.35, 9.755], [9.783, 9.296, 13.623], [3.018, 3.93, 12.792], [6.146, 5.085, 14.875], [2.909, 4.23, 10.287], [1.468, 6.262, 9.025], [1.64, 4.693, 9.392], [4.184, 5.686, 7.847], [4.784, 7.716, 11.541], [8.884, 2.545, 8.071], [4.571, 6.675, 5.45], [6.017, 2.934, 6.213], [1.333, 4.062, 6.454], [8.247, 9.089, 15.982], [1.772, 7.94, 11.93], [5.074, 2.949, 11.44], [2.663, 1.716, 11.299], [9.097, 10.41, 7.429], [6.74, 1.073, 15.179], [2.568, 8.235, 5.469], [0.251, 4.472, 10.312], [8.727, 3.839, 7.098], [9.921, 9.572, 12.04], [6.844, 1.65, 9.844], [7.56, 3.459, 6.008], [7.823, 7.327, 11.315], [10.188, 4.301, 6.461], [8.759, 2.38, 18.475], [1.618, 2.688, 5.619], [0.97, 7.788, 8.822], [10.12, 8.15, 9.683], [9.477, 9.422, 10.458], [4.386, 8.223, 7.546], [7.871, 3.389, 11.552], [6.209, 0.022, 7.465], [9.666, 0.42, 9.796], [0.701, 8.116, 7.287], [10.209, 9.089, 5.269], [7.52, 0.073, 16.294], [7.472, 4.23, 15.186], [6.171, 10.5, 5.835], [0.667, 1.459, 7.725], [8.207, 6.04, 10.318], [7.434, 2.586, 15.411], [4.21, 7.164, 10.104], [5.818, 1.536, 5.374], [7.659, 10.104, 5.259], [1.819, 3.884, 7.976], [4.148, 8.184, 5.923], [5.887, 1.155, 8.575], [1.2, 8.951, 5.983], [4.926, 4.071, 5.821], [9.696, 1.158, 8.315], [5.078, 9.391, 5.334], [1.845, 7.84, 16.801], [6.505, 3.021, 10.672], [1.77, 10.483, 5.995], [5.759, 2.565, 7.784], [0.945, 9.472, 18.629], [3.862, 2.4, 23.812], [-0.138, 9.403, 22.223], [3.733, 4.142, 20.147], [6.293, 2.35, 18.625], [4.823, 9.35, 20.131], [6.528, 7.649, 22.709], [0.66, 5.397, 13.186], [3.865, 5.898, 23.811], [2.719, 0.65, 24.234], [8.988, 4.111, 20.27], [5.161, 7.648, 24.181], [3.762, 0.655, 20.434], [-0.136, 5.902, 22.223], [5.113, 9.402, 22.225], [9.003, 7.672, 20.319], [-0.09, 4.149, 24.178], [7.638, 2.399, 22.42], [7.641, 5.9, 22.418], [2.205, 4.14, 18.74], [6.237, 7.574, 20.513], [9.819, 9.278, 16.473], [-0.162, 0.198, 14.304], [4.85, 5.901, 20.077], [2.324, 0.652, 16.892], [8.981, 0.709, 20.372], [7.969, 4.15, 24.231], [-0.369, 5.921, 20.14], [5.11, 2.401, 22.225], [2.721, 7.65, 24.233], [1.069, 2.401, 18.698], [0.992, 0.646, 20.606], [-0.141, 2.398, 22.22], [9.114, 2.398, 23.808], [2.718, 4.15, 24.236], [1.007, 7.663, 20.534], [5.16, 4.149, 24.181], [9.117, 9.399, 23.812], [6.285, 0.698, 20.587], [9.114, 5.898, 23.808], [-0.088, 0.651, 24.18], [3.676, 2.105, 16.448], [1.277, 4.15, 22.707], [2.391, 9.401, 22.421], [2.287, 0.596, 18.998], [5.113, 5.899, 22.224], [8.005, 4.611, 16.676], [1.006, 5.831, 18.665], [0.999, 4.146, 20.575], [7.971, 0.652, 24.236], [3.864, 9.4, 23.81], [6.527, 0.65, 22.71], [4.63, 7.35, 16.087], [-0.412, 9.416, 20.134], [7.517, 7.759, 18.816], [4.078, 6.85, 12.739], [2.388, 2.401, 22.422], [2.392, 5.899, 22.421], [4.884, 2.368, 20.13], [5.161, 0.651, 24.182], [1.277, 0.649, 22.706], [2.218, 7.67, 18.825], [8.566, 4.31, 13.972], [7.639, 9.4, 22.427], [1.279, 7.65, 22.707], [3.596, 2.225, 18.511], [7.97, 7.647, 24.235], [-0.088, 7.651, 24.179], [6.527, 4.15, 22.707], [6.282, 4.18, 20.492], [7.523, 0.611, 18.95], [-0.336, 2.399, 20.119], [7.966, 8.812, 10.671], [8.373, 8.888, 14.352], [8.911, 6.765, 12.417], [1.634, 3.618, 14.186], [3.418, 9.373, 18.673], [0.338, 8.181, 14.233], [8.619, 5.924, 18.706], [4.629, 5.597, 16.383], [5.081, 3.807, 16.83], [3.708, 7.548, 20.3], [2.565, 3.879, 16.636], [3.155, 10.323, 10.405], [6.207, 9.461, 18.717], [2.793, 2.144, 14.668], [9.102, 1.966, 13.898], [4.498, 0.708, 9.194], [8.665, 9.462, 18.68], [7.349, 0.824, 13.722], [6.092, 5.898, 18.412], [4.459, 9.254, 11.638], [6.309, 7.195, 11.76], [2.217, 7.114, 13.483], [2.642, 9.256, 14.676], [9.508, 4.738, 12.008], [7.566, 4.128, 18.64], [10.464, 3.042, 12.587], [2.71, 5.791, 14.85], [1.236, 9.518, 15.919], [3.514, 5.93, 18.326]]}, "run_times": ["melt and quench of 2 cells with the learned potential PET-MAD, 64 runs (173 atoms): 2,969 to 5,810 s each on 4 vCPUs (AMD EPYC, Intel Xeon).", "r²SCAN relaxation in VASP, 127 runs (173 atoms): 1,730 to 6,597 s each on 16 vCPUs (AMD EPYC, Intel Xeon).", "HSE06 single point in VASP, 4 runs (173 atoms): 1,782 to 3,195 s each on 16 vCPUs (AMD EPYC, Intel Xeon).", "r²SCAN relaxation in VASP, with no result as it passed its time limit: 24,004 s on 16 vCPUs (Intel Xeon)."]}